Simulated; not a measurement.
{"formula": "BaGaAlO4", "space_group": "C2", "property": "Pockels effect", "method": {"name": "r²SCAN perturbation theory for χ⁽²⁾, the Raman tensors, the Born charges and the vibrations at Γ, in a clamped cell at 0 K and at low optical frequency", "program": "The DFT code, with our own scripts for combining those by Veithen, Gonze and Ghosez's formula", "known_error": "In our tests on ten bulk crystals with gaps over 1.5 eV in r²SCAN, a main entry was typically 16% from the measured one and 0.6 to 1.3 times it, but three or four times off against films of AlN and GaN, and other entries were rougher."}, "notes": ["r is in Voigt's notation, with x along a, y along b and z normal to both. Symmetry gives the entries that aren't listed, and all change sign in the inverted crystal.", "Each largest value is over all polarisations of the light and directions of the field. The field's sense, which isn't given, is the one that makes r positive, and its parts' signs follow that.", "A field E changes the refractive index n by −n³rE/2.", "The electrons' and the ions' parts are given for the six largest entries only.", "The remaining notes are on the crystal's structure and ground state.", "The gap in r²SCAN is typically 20 to 30% too narrow, by our tests."], "values": {"largest_r_pm_per_V": 2.83, "largest_n3r_pm_per_V": 14.7, "largest_n3r_over_the_permittivity_along_the_field_pm_per_V": 1.5, "of_the_largest_r": {"light_polarised": "at θ = 36° from z and φ = 108° from x", "field": "at θ = 50° from z and φ = 105° from x", "electrons_part_pm_per_V": 0.56, "ions_part_pm_per_V": 2.28, "clamped_permittivity_along_the_field": 11.4, "vibrations_that_give_most": [{"frequency_cm-1": 66, "part_pm_per_V": 0.65, "kinetic_energy": "51% on Ba, 35% on O and 12% on Ga"}, {"frequency_cm-1": 83, "part_pm_per_V": 0.49, "kinetic_energy": "62% on Ba, 25% on O and 11% on Ga"}, {"frequency_cm-1": 70, "part_pm_per_V": 0.42, "kinetic_energy": "57% on Ba, 22% on O and 19% on Ga"}]}, "of_the_largest_n3r_over_the_permittivity": {"light_polarised": "at θ = 26° from z and φ = 135° from x", "field": "at θ = 74° from z and φ = 86° from x", "refractive_index": 1.727, "r_pm_per_V": 2.66, "electrons_part_pm_per_V": 0.53, "ions_part_pm_per_V": 2.13, "clamped_permittivity_along_the_field": 9.12, "vibrations_that_give_most": [{"frequency_cm-1": 66, "part_pm_per_V": 1.06, "kinetic_energy": "51% on Ba, 35% on O and 12% on Ga"}, {"frequency_cm-1": 83, "part_pm_per_V": 0.54, "kinetic_energy": "62% on Ba, 25% on O and 11% on Ga"}]}, "r_pm_per_V": {"r32": -2.27, "r43": -1.94, "r61": 1.18, "r22": -1.11, "r52": 0.92, "r41": 0.9, "r63": 0.22, "r12": -0.16}, "electrons_parts_pm_per_V": {"r32": -0.51, "r43": -0.5, "r61": 0.19, "r22": 0.23, "r52": 0.17, "r41": 0.16}, "ions_parts_pm_per_V": {"r32": -1.76, "r43": -1.44, "r61": 0.99, "r22": -1.34, "r52": 0.76, "r41": 0.75}, "refractive_indices_for_light_polarised": {"at θ = 37° from z and φ = 180° from x": 1.722, "along b": 1.744, "at θ = 53° from z and φ = 0° from x": 1.755}}, "structure": {"cell": {"a": 9.173, "b": 5.259, "c": 8.917, "beta": 91.87}, "sites": [["Ba", "4c", 0.008, 0, 0.24], ["Ga", "4c", 0.1656, 0.47, 0.5551], ["Al", "4c", 0.1669, 0.522, 0.9451], ["O", "2a", 0, 0.6476, 0], ["O", "2b", 0, 0.2884, 0.5], ["O", "4c", 0.1657, 0.5815, 0.7507], ["O", "4c", 0.1797, 0.7475, 0.435], ["O", "4c", 0.1829, 0.194, 0.9803]], "relaxed_in": "r²SCAN", "starting_structure": "a calculated one from the Alexandria database"}, "ground_state": {"method": "r²SCAN", "program": "dft", "energy_above_hull_meV_per_atom": 14, "magnetic_order": "none"}, "notes_on_the_results": {"notes": ["The electrons' response keeps r²SCAN's own gap, which is about 4.3 eV on its k-mesh, though a mesh can miss the band edges. The cell is clamped, as above its acoustic resonances, so the part that a piezoelectric strain adds is left out.", "The product n³r is largest for about the same light and field as r."]}, "run_times": {"this_property": ["r²SCAN DFPT Raman tensors and χ⁽²⁾ with their ground state (14 atoms, 18 k-points, 75-point k-mesh for the density and further k-points of its own for the field's response): 64 s on 16 vCPUs (AMD EPYC).", "r²SCAN DFPT Γ-point phonons, permittivity and Born charges with their ground state (14 atoms, 50 k-points, further k-points of its own for the field's response): 36 s on 16 vCPUs (AMD EPYC).", "Together these used 27 vCPU-minutes."]}}